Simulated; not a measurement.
{"series": "The resistance of the (201)[010] symmetric tilt boundary in C11b conductors", "what_changes": "the conductor, and with it any crystal structure and the boundary's lowest form, such as which element lies on its plane", "about": "These values are gathered from the members' own records, and the series may have further members that aren't given here. A pair of members is compared in the methods that have both. The methods disagree on it if two put it in opposite orders, each by more than any stated margin, and it's otherwise too close to tell if one is within that margin. Signs are counted likewise. A percentage is null where the mean size is within the margin. Agreement between methods doesn't show that they're right.", "quantities": [{"quantity": "the specific resistance at 300 K, in fΩ m²", "methods_and_checks": [{"for": ["MoSi2 (C11b)"], "about": "Landauer transmission from plane-wave DFT, in r²SCAN, PBEsol and LAK (the meta-GGA of Lebeda, Aschebrock and Kümmel), across one flat, ordered boundary that r²SCAN relaxed from potentials' proposals. The resistance leaves out the perfect crystals' ballistic one. We found no usable measurement of the resistance of a boundary or fault in such a compound. On elemental metals' clean boundaries this method missed its lab check, as in earlier studies, since real polycrystals resisted up to several times as much."}, {"for": ["WSi2 (C11b)"], "about": "Landauer transmission from plane-wave DFT, in r²SCAN, PBEsol, LAK (the meta-GGA of Lebeda, Aschebrock and Kümmel) and PBEsol+SOC (with spin–orbit coupling), across one flat, ordered boundary that r²SCAN relaxed from potentials' proposals. The resistance leaves out the perfect crystals' ballistic one. We found no usable measurement of the resistance of a boundary or fault in such a compound. On elemental metals' clean boundaries this method missed its lab check, as in earlier studies, since real polycrystals resisted up to several times as much."}], "members": [{"member": "MoSi2 (C11b)", "note": "In r²SCAN, PBEsol and LAK: a crystal has few channels. In the transmission's longer slab r²SCAN leaves a force of 0.14 eV/Å on a relaxed atom.", "r²SCAN": 11.1, "PBEsol": 10.6, "LAK": 11.9}, {"member": "WSi2 (C11b)", "note": "Few or none of the search's random starts led straight to this form, so a lower one may well exist. In r²SCAN, PBEsol, LAK and PBEsol+SOC: a crystal has few channels. In the transmission's longer slab r²SCAN leaves a force of 0.12 eV/Å on a relaxed atom.", "r²SCAN": 5.93, "PBEsol": 5.62, "LAK": 6.04, "PBEsol+SOC": 5.83}], "agreement": {"margin": 0.02, "all methods": {"on_each_member's_sign": {"agree": 2, "disagree": 0}, "on_each_pair's_order": {"agree": 1, "disagree": 0}}, "PBEsol against r²SCAN": {"on_each_member's_sign": {"agree": 2, "disagree": 0}, "on_each_pair's_order": {"agree": 1, "disagree": 0}, "mean_difference": -0.405, "mean_absolute_difference_as_percent_of_the_mean_size": 4.8, "mean_absolute_difference_in_changes_between_members_as_percent_of_their_mean_size": 3.7}, "LAK against r²SCAN": {"on_each_member's_sign": {"agree": 2, "disagree": 0}, "on_each_pair's_order": {"agree": 1, "disagree": 0}, "mean_difference": 0.455, "mean_absolute_difference_as_percent_of_the_mean_size": 5.3, "mean_absolute_difference_in_changes_between_members_as_percent_of_their_mean_size": 13.3}}}]}